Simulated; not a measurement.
{"formula": "Cu2NiAl", "space_group": "Pmmn", "property": "relaxed structure and formation energy", "method": {"name": "r²SCAN", "program": "dft", "known_error": "On alloys and other crystals with few anions or none in our tests, it missed measured formation enthalpies by 0.05 eV per atom and volumes by 1.5% on average. Its competing phases and elements may have used any of our builds. Put on one zero, their energies agreed within 0.13 meV per atom in nine of ten, but about one magnetic run in fifty ended in another state."}, "notes": ["A learned potential took the relaxation's first steps, and DFT finished it. No distortion of lower symmetry was looked for, except any that an order of spins or orbitals brings, so the crystal may be unstable against one.", "The hull is built from a list of measured and predicted phases of these elements, in the same method. Most of those were relaxed by a learned potential and then loosely by DFT, which in a few left the potential's cell as it was.", "In our tests the cohesive energies of 22 transition metals missed by 0.4 eV per atom on average, and a compound carries its elements' errors in proportion.", "The states at the Fermi level are averaged over about 0.1 eV.", "The formation energy is relative to fcc Cu, ferromagnetic fcc Ni and fcc Al."], "values": {"formation_energy_eV_per_atom": -0.278, "energy_above_hull_meV_per_atom": 60, "cohesive_energy_eV_per_atom": 4.29, "band_gap_eV": 0.0, "states_at_fermi_level_per_eV_per_atom": 0.37, "unenhanced_sommerfeld_coefficient_mJ_per_K2_per_mol_of_atoms": 0.87, "density_g_per_cm3": 7.59, "volume_Å3_per_atom": 11.63, "magnetic_order": "none", "dimensions_of_bonding": 3, "is_polar": false, "nearest_neighbours_Å": {"Ni–Al": 2.49, "Cu–Cu": 2.5}, "neighbours": {"Cu": "4 Cu (3 at 2.50 and 1 at 2.51 Å), 4 Ni (2 at 2.55, 1 at 2.57 and 1 at 2.58 Å) and 4 Al (3 at 2.56 and 1 at 2.59 Å) [anticuboctahedron]", "Ni": "4 Al (2 at 2.49 and 2 at 2.51 Å) and 8 Cu (4 at 2.55, 2 at 2.57 and 2 at 2.58 Å) [anticuboctahedron]", "Al": "4 Ni (2 at 2.49 and 2 at 2.51 Å) and 8 Cu (6 at 2.56 and 2 at 2.59 Å) [anticuboctahedron]"}, "shortest_distances_of_other_pairs_Å": {"Al–Al": 3.53, "Ni–Ni": 3.54}, "lowest_mixture_of_other_formulas": [{"formula": "NiAl", "space_group": "Pm-3m", "share_of_atoms": 0.5, "formation_energy_eV_per_atom": -0.676, "structure_is_from": "the Materials Project"}, {"formula": "Cu", "share_of_atoms": 0.5}], "energy_above_that_mixture_meV_per_atom": 60}, "structure": {"origin_choice": 2, "cell": {"a": 4.118, "b": 5.014, "c": 4.506}, "sites": [["Cu", "4e", 0.25, 0.0004, 0.1569], ["Ni", "2a", 0.25, 0.25, 0.6578], ["Al", "2b", 0.25, 0.75, 0.6531]], "relaxed_in": "r²SCAN", "before_relaxation": {"source": "a calculated one from the Open Quantum Materials Database", "space_group": "Pmmn", "origin_choice": 2, "cell": {"a": 4.156, "b": 5.059, "c": 4.543}, "sites": [["Cu", "4e", 0.25, 0.0005, 0.1571], ["Ni", "2a", 0.25, 0.25, 0.6568], ["Al", "2b", 0.25, 0.75, 0.6532]]}}, "notes_on_the_results": {"notes": ["Another structure of this formula, one from Alexandria in space group P4/mmm, lies 7 meV per atom below the crystal. That structure has a formation energy of −0.286 eV per atom and 11.6 Å³ per atom, and is listed with 4 atoms in its primitive cell. On its own mesh of k-points, that structure's gap is zero in r²SCAN.", "No lower state came from starting with parallel or opposed spins."]}, "run_times": {"relaxation_and_ground_state": ["The learned potential PET-OMat, first guess at the structure, which DFT may not use (8 atoms): 11 s on 4 vCPUs (AMD EPYC).", "r²SCAN single point, 8 runs (8 atoms): from 13 s (360 k-points, light settings) to 34 s (360 k-points, spin-polarised, light settings) on 4 vCPUs (Intel Xeon), summing to 2.7 min.", "r²SCAN single point, 4 runs (16 atoms, spin-polarised, light settings): from 7 s to 19 s (both of those: 180 k-points) on 16 vCPUs, summing to 56 s.", "r²SCAN relaxation, 2 runs (8 atoms): 10 s (420 k-points, 8 steps) and 12 s (896 k-points, 4 steps) on 16 vCPUs (Intel Xeon).", "r²SCAN single point with band energies (8 atoms, 490 k-points, bands at 394 k-points): 6 s on 16 vCPUs (AMD EPYC).", "Together these used 34 vCPU-minutes."]}}